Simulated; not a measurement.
{"formula": "Ag3Au6Al", "space_group": "P2_1/m", "property": "Bader charges", "method": {"name": "r²SCAN, with Bader's analysis of the density", "program": "our DFT code", "known_error": "In our tests on over 100 crystals, our DFT code's and VASP's mean charges of an element differed by 0.01 e in the median, and by about 0.3 e at most, in perchlorates, where our DFT code's match a calculation with all the electrons."}, "notes": ["Sites are numbered by element in the order of the structure's list, and are given only where an element's atoms differ by 0.05 e or more.", "A Bader charge is not an oxidation state: in a salt it's usually smaller, and in an alloy it also counts how the atoms share the space.", "Our own script averages the atoms' charges, and gives any maximum of the density on a bond between two like atoms of a non-metal or metalloid to those atoms.", "Electrons between the atoms, as in an electride, count as an atom's unless the density has a maximum there.", "The values leave out spin–orbit coupling."], "values": {"mean_charges_e": {"Ag": 0.21, "Au": -0.43, "Al": 1.93}, "charges_of_unlike_sites_e": {"Au1": -0.36, "Au2": -0.79, "Au3": -0.38, "Au4": -0.26, "Au5": -0.59, "Au6": -0.2}, "mean_basin_volumes_Å3": {"Ag": 16.0, "Au": 19.5, "Al": 6.6}}, "structure": {"cell": {"a": 9.018, "b": 4.147, "c": 9.194, "beta": 92.29}, "sites": [["Ag", "2e", 0.0517, 0.25, 0.4014], ["Ag", "2e", 0.252, 0.25, 0.0162], ["Ag", "2e", 0.8464, 0.25, 0.7901], ["Au", "2e", 0.1505, 0.25, 0.7012], ["Au", "2e", 0.3766, 0.25, 0.3294], ["Au", "2e", 0.5486, 0.25, 0.8889], ["Au", "2e", 0.6554, 0.25, 0.1869], ["Au", "2e", 0.7308, 0.25, 0.4921], ["Au", "2e", 0.9516, 0.25, 0.0972], ["Al", "2e", 0.4355, 0.25, 0.619]], "relaxed_in": "r²SCAN", "starting_structure": "a calculated one from the Alexandria database"}, "ground_state": {"method": "r²SCAN", "program": "our DFT code", "energy_above_hull_meV_per_atom": 14, "magnetic_order": "none"}, "run_times": {"this_property": ["Our DFT code, r²SCAN single point with Bader charges (20 atoms, 256 k-points): 47 s on 16 vCPUs (Intel Xeon)."]}}